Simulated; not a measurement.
{"formula": "NaGdTeS", "space_group": "R3m", "property": "Bader charges", "method": {"name": "r²SCAN+rVV10, with Bader's analysis of the density", "program": "our DFT code", "known_error": "In our tests on over 100 crystals, our DFT code's and VASP's mean charges of an element differed by 0.01 e in the median, and by about 0.3 e at most, in perchlorates, where our DFT code's match a calculation with all the electrons."}, "notes": ["A Bader charge is not an oxidation state: in a salt it's usually smaller, and in an alloy it also counts how the atoms share the space.", "Our own script averages the atoms' charges, and gives any maximum of the density on a bond between two like atoms of a non-metal or metalloid to those atoms.", "The values leave out spin–orbit coupling.", "The remaining notes are on the crystal's structure and ground state.", "The gap in r²SCAN+rVV10 is typically 20 to 30% too narrow, by our tests.", "With spin–orbit coupling a gap in r²SCAN+rVV10 is usually too narrow, so it needn't be nearer the real one than the gap without.", "r²SCAN+rVV10 can choose the wrong magnetic order, or give one to a crystal that really has none."], "structure": {"cell": {"a": 4.206, "c": 21.102}, "sites": [["Na", "3a", 0, 0, 0], ["Gd", "3a", 0, 0, 0.4826], ["Te", "3a", 0, 0, 0.2388], ["S", "3a", 0, 0, 0.7498]], "relaxed_in": "r²SCAN+rVV10", "starting_structure": "a calculated one from the Open Quantum Materials Database"}, "values": {"mean_charges_e": {"Na": 0.86, "Gd": 1.84, "Te": -1.27, "S": -1.42}, "mean_basin_volumes_Å3": {"Na": 9.7, "Gd": 17.7, "Te": 45.3, "S": 35.1}}, "ground_state": {"method": "r²SCAN+rVV10", "program": "our DFT code", "energy_above_hull_meV_per_atom": 36, "magnetic_order": "antiferromagnetic"}, "run_times": {"this_property": ["Our DFT code, r²SCAN+rVV10 single point with Bader charges (16 atoms, 128 k-points, spin-polarised): 88 s on 16 vCPUs (Intel Xeon)."]}}